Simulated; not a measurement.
{"film": "amorphous In–Mg oxide (In:Mg = 5:1)", "defect": "a proton", "series": "Protons in whole cells of amorphous oxides, from film to film", "method": "Plane-wave PAW DFT in our DFT code, at the one k-point (¼, ¼, ¼) and at the film's own fixed lattice. r²SCAN found the structures, with the middle of a smooth cutoff at 330 eV in the searches and then at 540 eV. HSE06, DD-PBE0 and HISS are single points at those structures, at 510 eV. DD-PBE0 has 1/ε∞ = 0.254 of exact exchange, by the film's calculated ε∞, and HISS is a double range-separated hybrid. An even number of electrons was relaxed without spin, and then tested for a lower magnetic state in r²SCAN, but not in the hybrids. \"HSE06, relaxed\" has each structure converged again in HSE06. The search alone was at the k-point (½, ½, ½). A site is named by the metals about its O in the perfect film. The proton was relaxed from three starts on every O, and from more on the lower ones, with no anneal of the film. The hydride was relaxed in holes throughout the cell, and again about the lowest. A minimum or a hop wasn't kept if its atoms that move over 0.5 Å are 20 or more, and form a chain across the cell, and so join their own images. A glass can relax for good when it's disturbed. So at low or limiting minima the defect was undone and the film relaxed, and any gain of over 0.05 eV was added back there, and at each minimum that is nearer to that film than to the first. That test can miss a gain, so a low site may still owe some of its depth to one. It can also find a gain that a form hadn't taken, which puts that form too high. At −1, H was also searched throughout the cell as a hydroxyl beside two electrons that metals trap, mostly by drawing two metals together as the O between them made way, or by making room for a lone pair on any Sn, Sb or Ge. That search was at (¼, ¼, ¼), and passed over any form whose undoing left the glass itself lower. Each such form has its own correction for images. It had no hops, so how fast it arises is unknown. The table's energies are r²SCAN single points at 540 eV on the search's structures. An O's lowest minimum may also be one that the search for hops came upon, and the low sites were searched hardest. The cell's lowest were relaxed again at 540 eV. A formation energy has the Fermi level at the same method's conduction edge, with the atoms at rest, counts O from ½O₂ and H from ½H₂, and has Kumagai and Oba's correction for a charge's images, as the mean over the cell's converged structures at that charge. The level is the Fermi level at which the lowest forms that were found at the two charges tie, wherever they lie in the cell. It's counted from that edge, so one in the gap is negative. Lengths, charges and harmonic wavenumbers are r²SCAN's. A metal counts as bonded to O and to H within 2.65 and 2.45 Å for In and 2.65 and 2.45 Å for Mg. A bond to O is broken or made if it passes that by 0.15 Å on both sides.", "film's_making": "The film is modelled by 6 cubic and periodic cells of 145 atoms, with no surface and no hydrogen of their own. They're fully oxidised (In at +3, Mg at +2), so no cation dopes them, and they have no carriers. A learned potential cooled each from a melt, at 30 K/ps from 1,900 to 700 K, at no pressure. Its cations began mixed at random, and cells so small can't show whether they would separate. 2 more of this film's cells were dropped for beginning to crystallise. r²SCAN relaxed the cells to zero pressure, though a cube keeps a shear stress, mostly of 1 to 2 GPa, and aged them: it put a vacancy (neutral, and +2) or a proton at each O, or a hydride beside each metal atom, relaxed, undid that and relaxed again, and kept forms that were over 0.04 eV lower with no O–O or metal–metal bond. A wider search can still find lower ones. A sputtered or ALD film isn't made so, and its structure may differ.", "known_errors": "The following tests are of the same methods in amorphous In–Ga–Zn oxides, and not in this film. In six cells of different compositions, r²SCAN's search for the proton went on with more starts at every O and about 70% more hops, which lowered the lowest site in one, by 0.06 eV. An anneal by a learned potential, of 32 ps at up to 900 K, then led to a deeper site in two, by 0.12 and 0.18 eV (9 and 15% of the long-range barrier), or in all six, by up to 0.5, if changes that span the cell count. None of those cells was of lowered density. Some of a site's depth in a hybrid may be a gain of the film's that r²SCAN lacks. The remaining tests were of defects at single sites in such films. Forms in five compositions were relaxed again in cells eight times as large, in r²SCAN at the lower cutoff and with no new search. Some bare vacancies then gave their electrons to the band, and fell by 0.4 to 1.5 eV (30% of r²SCAN's gap or more), so the small cell can hold forms that a film wouldn't. They were all three neutral ones whose filled level lay within 0.3 eV of the conduction edge, three of 13 from there to 0.7, and seven of nine at +1 within 0.6, but none of 13 deeper forms. With electrons kept at the defect, 39 levels moved by 0.05 eV (root mean square; 4% of that gap), and 81 formation energies by 0.06, but 20 others, in which more than five atoms move over 0.5 Å, by 0.18 (15%). At the same structures, 16 r²SCAN levels differed in VASP by 0.04 eV, and 40 formation energies by 0.07 (root mean squares; 3 and 5% of the gap). From each method's conduction edge, 29 levels lay on average 0.57 eV higher in r²SCAN than in the RPA with G₀W₀'s edge, and 0.40 higher in HSE06 (19 and 14% of G₀W₀'s gap). DD-PBE0's and HISS's differed from the RPA's by 2 and 5% of it (root mean squares), though their gaps are 17% wider. Those tests were made before the hydroxyl was searched at −1. With about twice the starts its energy stayed within 0.05 eV at 17 of 24 sites, fell at six, by up to 0.3 eV (about 25% of r²SCAN's gap), and rose at one, by 0.4. A site then also starts from the whole cell's other minima, which lowered about one in eight, by a median of 0.3 eV and up to 1.2. Others may be missed by as much. In cells eight times as large, 20 forms with two electrons trapped beside one H were relaxed again too. Five of the nine whose filled level lay over r²SCAN's conduction edge or within 0.3 eV of it gave them to the band, but none of 11 deeper ones. With their electrons kept, their levels moved by 0.05 eV (root mean square; 3% of r²SCAN's gap). With the hydroxyl, 13 r²SCAN levels differed in VASP by 0.02 eV (2% of the gap), and 11 lay on average 0.57 eV over the RPA's, HSE06's 0.36 over, DD-PBE0's 0.04 under and HISS's 0.06 over (19, 12, 1 and 2% of G₀W₀'s gap). The correction for images puts its whole charge at the H, which by a model of two point charges lowers its level by about 0.02 eV.", "lab_check": "Nothing that this method gives for defects in this film has been checked against measurements. Against six measured amorphous oxides with Sn or Mg, HSE06's gaps were on average 31% too narrow, and HISS's and DD-PBE0's 12 and 15% off (root mean squares). What follows is of the same method in oxides of In, Ga and Zn alone. We found no measured thermodynamic level or formation energy of this defect in an amorphous film, so those and their trends with composition are unchecked. r²SCAN and HSE06 make H a shallow donor in crystalline ZnO, In₂O₃ and β-Ga₂O₃, as H or muonium is observed to be, while DD-PBE0 and HISS put its (+1/−1) level 0.3 eV under β-Ga₂O₃'s conduction edge. In dense amorphous InGaZnO₄ each method makes the lowest H⁺ stabler than the lowest H⁻ up to the conduction edge, in all eight cells, and in HSE06 no neutral atom was stable at any of 58 sites, as measured carriers and muons imply. A hydroxyl beside two trapped electrons, which was searched after that check, is stabler than the cell's lowest H⁺ at the edge in one of them in DD-PBE0 and HISS, and in none in r²SCAN or HSE06. With no bar set, H⁻'s filled level there (at the 50 or so sites where it stood out from the valence band) was on average 27% shallower in HSE06 than a measured state that grows with H but may be OH's, and 3 to 6% deeper in HISS and DD-PBE0. Five of hydrogen's harmonic wavenumbers in crystalline ZnO and In₂O₃ were 5.3% from measured ones in r²SCAN (root mean square, with the stretches' anharmonicity taken out), which just misses our bar of 5%. HSE06's gap of amorphous InGaZnO₄ is 21% under measured ones, and DD-PBE0's and HISS's are 8 to 9% over.", "cell": {"name": "cell 6", "atoms": "In50 Mg10 O85", "side_Å": 12.35, "film's_density_g/cm³": 6.47, "defects_per_cm³": "5e+20"}, "table_in_r²SCAN": {"columns": "the O and its metals; and at its lowest minimum, H's distances to that O and to the next in Å, the furthest move of an atom of the film in Å, and the energy. Energies are in eV, over the table's lowest.", "rows": ["61 In4 0.979 1.90 0.6 0.65", "62 In3 1.057 1.49 0.5 0.78", "63 In3Mg 0.979 1.99 0.4 1.38", "64 In3Mg 1.046 1.57 1.0 1.20", "65 In3 0.988 1.88 0.3 1.31", "66 In3 0.998 1.74 0.4 0.75", "67 In3Mg 0.978 2.03 0.5 1.42", "68 In4 1.012 1.52 0.6 1.14", "69 In2Mg2 0.982 1.86 1.0 1.07", "70 In3Mg 0.995 1.71 0.2 1.59", "71 In3Mg 0.969 2.30 0.6 1.21", "72 In4 1.044 1.43 0.3 1.62", "74 In4 0.989 1.75 1.0 1.54", "75 In4 0.994 1.67 0.8 1.28", "76 In2Mg2 1.011 1.57 1.1 1.07", "77 In4 1.039 1.51 0.3 1.18", "78 In3 0.996 1.73 0.3 1.00", "79 In4 1.023 1.63 0.4 1.62", "80 In3Mg 0.999 1.64 0.3 0.90", "81 In3 1.026 1.57 1.1 0.99", "82 In4 0.969 2.13 0.2 1.75", "83 In2Mg2 0.978 1.84 1.1 0.64", "84 In4 0.987 1.90 1.2 1.30", "85 In4 1.014 1.49 0.5 1.13", "86 In3Mg 0.980 2.11 0.7 1.33", "87 In2Mg 1.014 1.57 1.1 0.62", "88 In3 1.003 1.73 0.4 0.89", "89 In2Mg2 1.000 1.74 0.7 0.93", "90 In4 0.999 1.71 1.0 1.53", "91 In3Mg 0.993 1.81 0.5 1.54", "92 In4 1.033 1.58 2.1 0.29", "93 In3 0.970 2.44 0.3 1.27", "94 In3Mg 1.009 1.62 0.5 1.03", "95 In4 1.031 1.50 0.6 1.94", "96 In4 0.966 2.43 1.0 0.77", "97 In4 0.972 2.20 0.4 1.39", "98 In2Mg3 1.003 1.70 0.9 1.13", "99 In3Mg 1.002 1.84 0.3 1.93", "100 In2Mg2 1.003 1.56 0.5 0.52", "101 In3Mg 0.992 1.91 0.3 1.55", "102 In4 0.975 1.94 1.1 0.86", "103 In4 0.979 1.82 0.2 1.51", "104 In3Mg 0.994 1.80 0.4 1.36", "105 In4 0.988 1.93 0.9 0.51", "106 In3 0.970 2.48 0.1 0.94", "107 In4 0.975 2.22 0.6 1.65", "108 In3Mg 1.010 1.61 0.6 1.02", "109 In3Mg 1.016 1.62 0.8 1.62", "110 In3Mg 0.984 1.76 0.3 1.42", "111 In4 1.001 1.72 0.3 1.38", "112 In3 0.980 2.37 2.2 0.55", "113 In4 0.986 1.90 0.6 1.54", "114 In3Mg 0.968 2.35 1.2 1.68", "115 In3Mg 1.053 1.41 1.1 1.66", "116 In4 1.040 1.56 0.5 1.27", "117 In3Mg 0.977 2.15 0.6 1.25", "118 In4 0.982 1.89 0.3 1.42", "119 In3Mg 0.988 1.94 0.3 1.79", "120 In3Mg 1.005 1.74 0.9 1.58", "121 In4 1.061 1.48 0.8 1.29", "122 In4 1.009 1.67 0.5 1.96", "123 In3 0.981 1.93 0.5 0.91", "124 In4 0.990 1.69 0.4 1.80", "125 In4 0.990 1.96 0.6 1.22", "126 In4 0.989 1.80 0.7 1.66", "127 In4 1.003 1.62 2.1 0.89", "128 In3Mg 0.979 1.90 0.5 0.95", "129 In3Mg 1.014 1.60 0.5 0.98", "130 In2Mg2 0.972 2.20 0.6 0.89", "131 In2Mg2 1.064 1.44 0.4 1.10", "132 In3 0.965 2.24 0.3 1.22", "133 In3 0.999 1.71 0.4 0.53", "134 In3 0.969 2.29 0.2 1.59", "135 In4 0.988 1.95 0.8 1.28", "136 In3 0.973 2.53 0.7 0.25", "137 In3Mg 0.986 2.11 0.5 0.52", "138 In3 1.000 1.76 0.6 1.09", "139 In3 0.985 2.00 0.3 0.30", "140 In2Mg2 1.046 1.41 1.1 0.75", "141 In2Mg2 0.977 1.94 1.0 0.62", "142 InMg3 1.026 1.57 0.7 0.98", "143 In3 0.972 2.35 0.2 1.32", "144 In3Mg 0.982 2.02 2.1 0.00"], "mean_eV": 1.16, "standard_deviation_eV": 0.42, "mean_by_metals_eV": {"In2Mg2": "0.84 at 9 sites", "In3": "0.92 at 17 sites", "In3Mg": "1.29 at 24 sites", "In4": "1.31 at 30 sites"}}, "O_on_which_no_minimum_was_kept": {"In3Mg": 1, "In4": 1}, "cell's_gap_eV": {"r²SCAN": 1.17, "HSE06": 2.11, "DD-PBE0": 2.83, "HISS": 3.01, "HSE06, relaxed": 2.18}, "lowest_at_charge_+1": [{"site": "O 144 (In3Mg)", "its_metals_in_the_perfect_film_(and_how_many_O_each_has)": "In at 2.13 Å (5 O), In at 2.21 Å (5 O), In at 2.24 Å (6 O), Mg at 2.33 Å (6 O)", "hydrogen_is": "a hydroxyl", "hydrogen": [{"nearest_O_Å": 0.982, "next_O_Å": 2.03, "between_those_O_Å": 2.93, "nearest_O's_metals": "In at 2.16 Å (5 O), In at 2.28 Å (5 O), Mg at 2.35 Å (6 O)", "Bader_charge_e": 0.61}], "H's_wavenumbers_cm⁻¹": [3440, 1008, 845], "film's_change": {"furthest_move": "In by 2.08 Å", "move_over_0.5_Å": "2 In, 4 O and 1 Mg", "bonds_broken": "5 In–O and 2 Mg–O", "bonds_made": "7 In–O and 1 Mg–O"}, "atoms_within_3.5_Å_xyz": "H 0.00 0.00 0.00; O -0.70 0.29 0.63; O 1.71 0.32 -1.04; In 0.14 0.50 2.61; In -0.75 2.57 0.56; Mg -2.12 -1.42 1.38; O -0.09 -2.22 -1.91; O 1.58 1.82 1.72; In 0.92 1.74 -2.39; O 0.99 -1.44 2.69; In 2.91 1.33 0.28; O -2.89 -1.38 -0.46; O -0.97 -3.00 0.80; O -0.53 2.94 -1.42; Mg -3.43 0.56 -0.05", "formation_energy_eV": {"r²SCAN": -1.8, "HSE06": -1.67, "DD-PBE0": -1.37, "HISS": -1.32, "HSE06, relaxed": -1.66}}, {"site": "O 144 (In3Mg)", "its_metals_in_the_perfect_film_(and_how_many_O_each_has)": "In at 2.13 Å (5 O), In at 2.21 Å (5 O), In at 2.24 Å (6 O), Mg at 2.33 Å (6 O)", "hydrogen_is": "a hydroxyl", "hydrogen": [{"nearest_O_Å": 0.982, "next_O_Å": 2.04, "between_those_O_Å": 2.93, "nearest_O's_metals": "In at 2.15 Å (5 O), In at 2.30 Å (6 O), Mg at 2.34 Å (6 O)", "Bader_charge_e": 0.61}], "H's_wavenumbers_cm⁻¹": [3450, 996, 847], "film's_change": {"furthest_move": "In by 2.03 Å", "move_over_0.5_Å": "2 In and 4 O", "bonds_broken": "5 In–O and 1 Mg–O", "bonds_made": "6 In–O"}, "atoms_within_3.5_Å_xyz": "H 0.00 0.00 0.00; O -0.69 0.30 0.63; O 1.71 0.34 -1.06; In 0.13 0.51 2.61; In -0.64 2.60 0.56; Mg -2.11 -1.40 1.38; O -0.07 -2.19 -1.92; O 1.53 1.88 1.67; In 0.90 1.75 -2.42; In 2.90 1.33 0.27; O 1.02 -1.42 2.70; O -2.88 -1.35 -0.46; O -0.95 -2.98 0.80; O -0.72 2.77 -1.49; Mg -3.40 0.59 -0.04", "formation_energy_eV": {"r²SCAN": -1.77, "HSE06": -1.62, "DD-PBE0": -1.31, "HISS": -1.22, "HSE06, relaxed": -1.6}}], "lowest_H⁻_at_charge_−1,_from_149_starts": [{"hydrogen_is": "H on metal", "hydrogen": [{"nearest_O_Å": 2.406, "its_metals": "In at 1.90 Å (4 O), In at 1.97 Å (5 O), In at 2.29 Å (5 O)", "Bader_charge_e": -0.46}], "H's_wavenumbers_cm⁻¹": [1426, 853, 787], "film's_change": {"furthest_move": "O by 0.56 Å", "move_over_0.5_Å": "1 O"}, "atoms_within_3.5_Å_xyz": "H 0.00 0.00 0.00; In 1.49 -1.04 0.55; In -1.86 0.16 0.62; In -0.34 -0.62 -2.18; O 0.55 1.99 -1.24; O 0.54 -2.25 -0.92; O -0.71 2.01 1.43; O -2.07 0.39 -1.49; O 0.78 -0.68 2.45; O -1.91 -2.06 0.85; O 3.19 0.05 0.13; In 2.36 2.16 -0.23; O 1.67 -0.29 -2.77; In 0.97 1.37 2.82; In -0.99 3.21 -0.58; In -1.01 -1.82 2.76", "formation_energy_eV": {"r²SCAN": 1.31, "HSE06": 1.22, "DD-PBE0": 0.9, "HISS": 0.86, "HSE06, relaxed": 1.19}}, {"hydrogen_is": "H on metal", "hydrogen": [{"nearest_O_Å": 2.399, "its_metals": "In at 1.89 Å (4 O), In at 1.99 Å (5 O), In at 2.27 Å (5 O)", "Bader_charge_e": -0.46}], "H's_wavenumbers_cm⁻¹": [1446, 826, 771], "film's_change": {"furthest_move": "In by 0.64 Å", "move_over_0.5_Å": "1 In and 1 O", "bonds_broken": "1 In–O", "bonds_made": "1 In–O"}, "atoms_within_3.5_Å_xyz": "H 0.00 0.00 0.00; In 1.46 -1.05 0.57; In -1.88 0.20 0.61; In -0.34 -0.61 -2.16; O 0.52 1.99 -1.22; O 0.53 -2.26 -0.90; O -0.90 2.03 1.26; O -2.11 0.38 -1.53; O 0.81 -0.70 2.50; O -1.91 -2.03 0.87; In 2.30 2.15 -0.17; O 3.17 0.06 0.17; O 1.67 -0.28 -2.75; In -1.03 3.23 -0.54; In -1.02 -1.80 2.79", "formation_energy_eV": {"r²SCAN": 1.36, "HSE06": 1.25, "DD-PBE0": 0.93, "HISS": 0.86, "HSE06, relaxed": 1.21}}], "level_(+1/−1)_with_H⁻_alone_at_−1,_from_the_conduction_edge_eV": {"r²SCAN": 1.55, "HSE06": 1.45, "DD-PBE0": 1.13, "HISS": 1.09, "HSE06, relaxed": 1.43}, "methods_agree_on_its_sign": true, "lowest_hydroxyls_beside_two_trapped_electrons_at_charge_−1,_from_275_starts": [{"hydrogen_is": "a hydroxyl", "hydrogen": [{"nearest_O_Å": 0.98, "next_O_Å": 2.12, "between_those_O_Å": 3.03, "nearest_O's_metals": "In at 2.19 Å (5 O), In at 2.26 Å (6 O), In at 2.64 Å (6 O)", "Bader_charge_e": 0.59}], "trapped_electrons": {"of_the_highest_filled_level": "In with 4 O has 16% (and gains 0.55 e), In with 4 O has 14% (and gains 0.45 e)", "closest_of_those_metals": "In–In at 2.85 Å, against 3.55 in the perfect film"}, "H's_wavenumbers_cm⁻¹": [3491, 960, 838], "film's_change": {"furthest_move": "O by 1.63 Å", "move_over_0.5_Å": "3 O and 1 In", "bonds_broken": "3 In–O", "bonds_made": "2 In–O and 1 Mg–O"}, "atoms_within_3.5_Å_xyz": "H 0.00 0.00 0.00; O 0.14 -0.30 0.92; O 0.02 -0.21 -2.11; O -1.77 1.79 0.09; In -0.87 1.41 2.00; In 2.28 -0.75 1.16; In -0.62 -2.15 -1.49; O 1.54 2.07 -0.98; O -2.43 -1.66 -0.46; In 2.01 0.30 -2.24; In -1.80 -1.96 1.61; O 2.91 -0.96 -0.82; O -2.64 -0.06 2.11; In -0.39 3.25 -0.85; O -0.40 -3.29 0.79; In -3.40 0.31 0.06", "formation_energy_eV": {"r²SCAN": 0.59, "HSE06": 0.47, "DD-PBE0": 0.17, "HISS": 0.33, "HSE06, relaxed": 0.4}, "notes": ["Here, in r²SCAN, the highest filled level lies over the conduction edge or within 0.3 eV of it, so in a larger cell the band may take its electrons."]}, {"hydrogen_is": "a hydroxyl", "hydrogen": [{"nearest_O_Å": 0.977, "next_O_Å": 1.92, "between_those_O_Å": 2.71, "nearest_O's_metals": "In at 2.15 Å (6 O), In at 2.20 Å (6 O), Mg at 2.59 Å (5 O)", "Bader_charge_e": 0.57}], "trapped_electrons": {"of_the_highest_filled_level": "In with 3 O has 24% (and gains 0.80 e)"}, "H's_wavenumbers_cm⁻¹": [3464, 1020, 611], "film's_change": {"furthest_move": "O by 0.94 Å", "move_over_0.5_Å": "3 O, 2 In and 1 Mg", "bonds_broken": "5 In–O", "bonds_made": "4 In–O and 1 Mg–O"}, "atoms_within_3.5_Å_xyz": "H 0.00 0.00 0.00; O 0.48 0.83 0.21; O -1.24 -1.14 0.92; O 1.67 -1.77 0.36; Mg -0.67 0.02 2.38; In -1.14 -1.17 -1.92; In 2.29 0.07 1.18; In -1.03 2.34 0.51; In -0.15 -2.87 0.67; O -2.99 1.04 0.52; O -0.64 1.98 2.59; O 1.24 -0.14 3.09; Mg -3.14 -1.15 0.48; In -0.10 2.09 -2.66; O -1.78 2.47 -1.53; O 1.42 0.74 -3.07", "formation_energy_eV": {"r²SCAN": 0.62, "HSE06": 0.4, "DD-PBE0": 0.11, "HISS": 0.17, "HSE06, relaxed": 0.34}, "notes": ["Here, in r²SCAN, HSE06 and relaxed HSE06, the highest filled level lies over the conduction edge or within 0.3 eV of it, so in a larger cell the band may take its electrons.", "The film doesn't go back once this form is undone, but in r²SCAN stays 0.05 eV over where it began, which could hide a gain of its own."]}, {"hydrogen_is": "a hydroxyl", "hydrogen": [{"nearest_O_Å": 0.978, "next_O_Å": 1.97, "between_those_O_Å": 2.92, "nearest_O's_metals": "Mg at 2.22 Å (6 O), In at 2.27 Å (5 O), In at 2.27 Å (6 O)", "Bader_charge_e": 0.57}], "trapped_electrons": {"of_the_highest_filled_level": "In with 4 O has 20% (and gains 0.60 e), In with 5 O has 14% (and gains 0.41 e)", "closest_of_those_metals": "In–In at 2.90 Å, against 3.46 in the perfect film"}, "H's_wavenumbers_cm⁻¹": [3469, 1005, 829], "film's_change": {"furthest_move": "O by 1.36 Å", "move_over_0.5_Å": "4 O, 2 Mg and 2 In", "bonds_broken": "4 In–O and 1 Mg–O", "bonds_made": "5 In–O and 2 Mg–O"}, "atoms_within_3.5_Å_xyz": "H 0.00 0.00 0.00; O -0.49 -0.65 0.54; O 0.46 1.50 -1.19; O -0.25 2.05 1.66; In -1.96 0.67 1.67; Mg -2.31 -1.18 -0.62; In 1.10 -1.61 1.84; In 1.76 1.83 1.00; O -2.55 0.87 -0.46; In 0.06 0.10 -2.75; O 3.09 0.38 0.23; O -1.46 -1.36 -2.56; In -1.54 2.53 -1.32; O 1.87 -0.89 -2.55; O 1.79 0.28 2.76; In 2.17 -2.41 -0.74", "formation_energy_eV": {"r²SCAN": 0.88, "HSE06": 0.74, "DD-PBE0": 0.42, "HISS": 0.53, "HSE06, relaxed": 0.69}, "notes": ["Here, in r²SCAN, the highest filled level lies over the conduction edge or within 0.3 eV of it, so in a larger cell the band may take its electrons.", "The film doesn't go back once this form is undone, but in r²SCAN stays 0.96 eV over where it began, which could hide a gain of its own."]}], "that_level_with_the_lower_of_H⁻_and_a_hydroxyl_beside_two_trapped_electrons_eV": {"r²SCAN": 1.19, "HSE06": 1.04, "DD-PBE0": 0.74, "HISS": 0.75, "HSE06, relaxed": 1.0}, "methods_agree_on_that_one's_sign": true, "note_on_it": "In r²SCAN, HSE06 and relaxed HSE06 it rests on a shallow trap, whose electrons the band may take in a larger cell.", "notes": ["The defect was undone at 38 minima of charge +1, and the film gained under 0.05 eV at each."], "run_times": ["rough r²SCAN relaxations of a search, in our DFT code, 144 runs (145 to 146 atoms): 62 to 2,167 s each on 4 vCPUs (AMD EPYC, Intel Xeon).", "r²SCAN single points at the search's sites, with the search for lower states, in our DFT code, 4 runs (146 atoms): 3,258 to 6,882 s each on 8 vCPUs (Intel Xeon).", "r²SCAN relaxation and single point, in our DFT code, 11 runs (145 to 146 atoms): 126 to 490 s each on 8 vCPUs (AMD EPYC, Intel Xeon).", "single points in HSE06, DD-PBE0, HISS, with the search for lower states, in our DFT code, 17 runs (145 to 146 atoms): 35 to 65 s each on one H100.", "HSE06 relaxation and single point, in our DFT code, 9 runs (145 to 146 atoms): 22 to 39 s each on one H100.", "single points in r²SCAN, HSE06, DD-PBE0, HISS, with the search for lower states, in our DFT code (145 atoms): 100 s on one H100.", "single points in HSE06, with the search for lower states, in our DFT code (145 atoms): 41 s on one H100.", "the whole cell's rough r²SCAN force constants, by finite differences, in our DFT code, 8 runs (146 atoms): 1,289 to 6,900 s each on 16 vCPUs (AMD EPYC, Intel Xeon).", "r²SCAN saddle search and single point, in our DFT code, 8 runs (146 atoms): 159 to 511 s each on 8 vCPUs (AMD EPYC, Intel Xeon).", "HSE06 saddle search and single point, in our DFT code, 8 runs (146 atoms): 26 to 45 s each on one H100.", "the whole cell's rough r²SCAN force constants, by finite differences, in our DFT code, 3 runs (146 atoms): 115 to 162 s each on one H100.", "the molecule H₂ in each method, in our DFT code (2 atoms): 42 s on one H200.", "r²SCAN force constants by finite differences, in our DFT code, 8 runs (146 atoms): 193 to 1,023 s each on 8 vCPUs (AMD EPYC, Intel Xeon)."]}